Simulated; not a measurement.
{"formula": "ZrNiAg", "space_group": "P4/nmm", "property": "orbital make-up of the electronic states", "method": {"name": "r²SCAN, with Löwdin's projections of the states", "program": "our DFT code", "known_error": "In our tests on 61 crystals, our DFT code and VASP agreed within 0.05 eV on a centre and 1 point on a share nine times in ten, but another choice of orbitals often changes a share by 10 to 60% of itself, and typically moves a centre by 0.1 eV, or by 0.3 for an early metal's d and 0.7 for a metal's p."}, "notes": ["Our DFT code projects the states on free atoms' orbitals, made orthogonal by Löwdin's method, and our own script averages over energy, so counts and shares are approximate.", "A shell's centre is the mean energy of the middle 80% of its filled states, over all its element's atoms, and its marks are the means around their 10% and 90% points. Its count includes its share of the bonds, so a formally empty shell has one too.", "Energies are from the Fermi level, and states are counted down to −12 eV, or −17 for Zr 4d. A shell may have gaps between its marks, so its centre is a mean and needn't be a level. Weight in a distant band can pull a mark far out, and the centre too.", "Densities of states are of both spins, and are converged to about 5%, except beside narrow peaks and in dips. Those at the Fermi level are averaged over about 0.1 eV, so beside a steep edge they take in its tail.", "The rest of the states lies in shells that aren't named, such as most elements' outer s, or in no orbital, as between the atoms. Most metals' empty p shells aren't projected on, so their neighbours' counts and shares take in part of that weight."], "values": {"filled_shells": {"Zr 4d": {"electrons_per_atom": 3.2, "centre_eV": -2.45, "lower_mark_eV": -5.2, "upper_mark_eV": -0.6}, "Ni 3d": {"electrons_per_atom": 8.8, "centre_eV": -2.08, "lower_mark_eV": -3.2, "upper_mark_eV": -1.2}, "Ag 4d": {"electrons_per_atom": 9.7, "centre_eV": -5.41, "lower_mark_eV": -6.4, "upper_mark_eV": -4.1}}, "states_at_the_fermi_level_per_eV_per_atom": 0.35, "mean_states_per_eV_per_atom_in_ranges_from_the_fermi_level": {"−1.5 to 0 eV": 0.79, "−0.3 to 0 eV": 0.38, "0 to 0.3 eV": 0.35, "0 to 1.5 eV": 0.59}, "shares_at_the_fermi_level_percent": {"Zr 4d": 47, "Ni 3d": 22, "Ag 4d": 2, "the rest": 29}, "states_at_the_fermi_level_per_eV_per_atom_of_its_element": {"Zr 4d": 0.49, "Ni 3d": 0.23, "Ag 4d": 0.023}}, "structure": {"origin_choice": 2, "cell": {"a": 3.415, "c": 8.535}, "sites": [["Zr", "2c", 0.25, 0.25, 0.2169], ["Ni", "2c", 0.25, 0.25, 0.9167], ["Ag", "2c", 0.25, 0.25, 0.5857]], "relaxed_in": "r²SCAN", "starting_structure": "a calculated one from the Alexandria database"}, "ground_state": {"method": "r²SCAN", "program": "our DFT code", "energy_above_hull_meV_per_atom": 63, "magnetic_order": "none"}, "notes_on_the_results": {"notes": ["Within 1.5 eV of the Fermi level the density of states, per eV and atom and averaged over about 0.1 eV, is highest (2.19) at the lower end of that range. Within 1.5 eV of the Fermi level it is lowest (0.35) at the Fermi level."]}, "run_times": {"this_property": ["Our DFT code, r²SCAN single point with density of states (6 atoms, 400 k-points, 2,888-point k-mesh for the density of states): 28 s on 4 vCPUs (AMD EPYC)."]}}